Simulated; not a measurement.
{"formula": "Cd5Te4S", "space_group": "R3m", "property": "phonon spectrum", "method": {"name": "harmonic phonons by finite displacements in r²SCAN+rVV10", "program": "The DFT code for the forces and phonopy 4.13 for the dynamical matrices, with our own scripts for the force constants, their interpolation and the sums", "known_error": "In our tests of r²SCAN on insulators without moments, the highest optical frequency at Γ, without any longitudinal shift, was typically 1.3% from the measured one (91 crystals) and the entropy at 298 K 1.2% (62), with nine in ten within about 6 and 4%, but one soft polar mode was 30% too low. Those tests had phonopy's usual interpolation, and not this one, which hasn't been tested against measurement. It's least sure for the softest sound waves, which it can make too stiff or too soft, and so for the displacements, above all in layers, chains or molecules."}, "notes": ["The force constants are from frozen waves at 4 distinct wavevectors, on a superlattice that is at least 9 Å across.", "The LO–TO splitting is from Born charges and ε∞ found by perturbation theory with r²SCAN.", "The optical frequencies at Γ are without the shift of the longitudinal modes.", "On a superlattice under 10 Å across the displacements may be off by 5% or more, since it has few of the long waves on which they rest.", "The sums over the modes are given whether or not the crystal survives to each temperature, and leave out anharmonicity and thermal expansion.", "An instability between the calculated wavevectors could be missed, as could a weak one to a uniform strain.", "The Debye temperature is that of a Debye spectrum with the same mean frequency, and can lie far from the usual one, which rests on the sound waves.", "Wavevectors q are in the reciprocal axes of the conventional cell.", "The values leave out spin–orbit coupling.", "The remaining notes are on the crystal's structure and ground state.", "Without spin–orbit coupling, a narrow gap in r²SCAN+rVV10 of a compound of Sb, Te, Hg or Tl can be too wide as well as too narrow.", "With spin–orbit coupling a gap in r²SCAN+rVV10 is usually too narrow, so it needn't be nearer the real one than the gap without."], "structure": {"cell": {"a": 4.513, "c": 55.361}, "sites": [["Cd", "3a", 0, 0, 0], ["Cd", "3a", 0, 0, 0.1949], ["Cd", "3a", 0, 0, 0.3898], ["Cd", "3a", 0, 0, 0.5974], ["Cd", "3a", 0, 0, 0.7923], ["Te", "3a", 0, 0, 0.1441], ["Te", "3a", 0, 0, 0.5466], ["Te", "3a", 0, 0, 0.7416], ["Te", "3a", 0, 0, 0.949], ["S", "3a", 0, 0, 0.3441]], "relaxed_in": "r²SCAN+rVV10", "starting_structure": "a calculated one from the Materials Project"}, "values": {"has_imaginary_modes": false, "highest_frequency_cm-1": 281, "optical_frequencies_at_gamma_cm-1": [20, 20, 21, 21, 25, 25, 33, 33, 60, 65, 105, 111, 146, 146, 146, 147, 147, 148, 148, 149, 149, 152, 160, 166, 181, 181, 271], "highest_longitudinal_frequency_at_gamma_cm-1": 281, "frequencies_at_zone_boundary_cm-1": {"q = (0, 0, 3/2)": [12, 12, 12, 12, 24, 24, 24, 24, 31, 33, 33, 34, 85, 92, 116, 146, 146, 147, 147, 148, 148, 149, 149, 151, 159, 166, 170, 181, 181, 281], "q = (1/2, 0, 1/2)": [26, 28, 29, 29, 30, 36, 40, 49, 49, 52, 103, 104, 110, 120, 127, 140, 144, 148, 148, 151, 152, 153, 153, 154, 157, 158, 159, 196, 225, 258], "q = (0, 1/2, 1)": [27, 28, 29, 31, 32, 34, 38, 48, 49, 53, 103, 107, 109, 114, 131, 139, 144, 147, 150, 151, 152, 153, 153, 154, 156, 158, 159, 196, 225, 258]}, "dispersion_cm-1": {"(ζ, 0, 0)": {"ζ = 0": [0, 0, 0, 20, 20, 21, 21, 25, 25, 33, 33, 60, 65, 105, 111, 146, 146, 147, 147, 148, 148, 149, 149, 152, 160, 161, 166, 181, 200, 271], "ζ = 3/4*": [21, 25, 26, 30, 30, 31, 35, 44, 51, 57, 69, 81, 92, 100, 116, 140, 147, 149, 150, 151, 151, 151, 151, 155, 157, 159, 163, 188, 217, 261], "ζ = 3/2": [27, 28, 29, 31, 32, 34, 38, 48, 49, 53, 103, 107, 109, 114, 131, 139, 144, 147, 150, 151, 152, 153, 153, 154, 156, 158, 159, 196, 225, 258]}, "(ζ, ζ, 0)": {"ζ = 0": [0, 0, 0, 20, 20, 21, 21, 25, 25, 33, 33, 60, 65, 105, 111, 146, 146, 147, 147, 148, 148, 149, 149, 152, 160, 161, 166, 181, 200, 271], "ζ = 1/3*": [28, 29, 30, 41, 41, 58, 58, 59, 60, 82, 98, 107, 107, 107, 118, 137, 137, 138, 142, 148, 155, 155, 156, 160, 160, 160, 161, 211, 214, 258], "ζ = 1/2": [27, 28, 29, 31, 32, 34, 38, 48, 49, 53, 103, 107, 109, 114, 131, 139, 144, 147, 150, 151, 152, 153, 153, 154, 156, 158, 159, 196, 225, 258]}, "(0, 0, ζ)": {"ζ = 0": [0, 0, 0, 20, 20, 21, 21, 25, 25, 33, 33, 60, 65, 105, 111, 146, 146, 147, 147, 148, 148, 149, 149, 151, 158, 166, 170, 181, 181, 281], "ζ = 3/4*": [6, 6, 16, 17, 17, 23, 23, 25, 25, 33, 33, 48, 76, 99, 114, 146, 146, 147, 147, 148, 148, 149, 149, 151, 159, 166, 170, 181, 181, 281], "ζ = 3/2": [12, 12, 12, 12, 24, 24, 24, 24, 31, 33, 33, 34, 85, 92, 116, 146, 146, 147, 147, 148, 148, 149, 149, 151, 159, 166, 170, 181, 181, 281]}}, "density_of_states": {"bin_width_cm-1": 20, "percent_of_modes": [1, 18, 13, 3, 5, 8, 5, 35, 2, 3, 2, 2, 2, 1, 0]}, "mean_frequency_cm-1": 113, "mean_frequency_by_element_cm-1": {"Cd": 96, "Te": 109, "S": 209}, "debye_temperature_of_the_mean_frequency_K": 216, "widest_gap_cm-1": 33, "branch_groups": [{"branches": 27, "range_cm-1": [0, 170], "kinetic_energy_percent": {"Cd": 55, "Te": 44}}, {"branches": 2, "range_cm-1": [181, 225], "kinetic_energy_percent": {"S": 91}}, {"branches": 1, "range_cm-1": [258, 281], "kinetic_energy_percent": {"S": 87, "Cd": 13}}], "zero_point_energy_meV_per_atom": 20.9, "vibrational_free_energy_meV_per_atom": {"50 K": 19, "100 K": 10, "200 K": -20, "298 K": -62, "600 K": -236, "1000 K": -525}, "vibrational_entropy_J_per_K_mol_atoms": {"50 K": 10.2, "100 K": 21.3, "200 K": 36.4, "298 K": 45.9, "600 K": 63.0, "1000 K": 75.7}, "isochoric_heat_capacity_J_per_K_mol_atoms": {"50 K": 12.3, "100 K": 19.5, "200 K": 23.3, "298 K": 24.2, "600 K": 24.7, "1000 K": 24.9}, "isochoric_specific_heat_at_298_K_J_per_g_K": 0.219, "mean_on_site_force_constant_N_per_m": {"Cd": 80, "Te": 111, "S": 88}, "rms_displacement_along_one_axis_at_298_K_Å": {"Cd": 0.163, "Te": 0.147, "S": 0.128}, "rms_displacement_along_one_axis_at_0_K_Å": {"Cd": 0.049, "Te": 0.044, "S": 0.056}, "rms_displacement_by_axis_at_298_K_Å": {"Cd": {"c": 0.165, "perpendicular to c": 0.163}, "Te": {"c": 0.146, "perpendicular to c": 0.147}, "S": {"c": 0.137, "perpendicular to c": 0.124}}}, "ground_state": {"method": "r²SCAN+rVV10", "program": "dft", "energy_above_hull_meV_per_atom": 31, "magnetic_order": "none"}, "notes_on_the_results": {"notes": ["For the interpolation, each force constant, apart from the dipoles' part, which is summed by Ewald's method, is shared among its pair's periodic images, with weights that fall as the seventh power of their distance, and the shares are then adjusted to meet Born and Huang's conditions of rotational invariance and zero stress. That leaves the modes at the superlattice's own wavevectors as they were calculated.", "The zone's boundary is listed only where a wave doubles the cell. The softest mode there has 51% of its kinetic energy on Te and 48% on Cd, and moves the atoms mostly perpendicular to c.", "The dispersion's lines are in the reciprocal axes of the conventional cell, and run from Γ up to the wave that doubles the primitive cell. A point with * is interpolated, which is least sure for the lowest branches, and can make a real mode imaginary, or an imaginary one real. At ζ = 0 the longitudinal modes have their shift for that direction. On a superlattice under 10 Å across, a low mode with * can be off by half or more, as one was in our test of HfVGe."]}, "run_times": {"this_property": ["r²SCAN+rVV10 single point (10 atoms, 200 k-points): 54 s on 4 vCPUs (AMD EPYC).", "r²SCAN+rVV10 single point, 70 runs: from 26 s (10 atoms, 200 k-points) to 84 s (20 atoms, 100 k-points) on 16 vCPUs (AMD EPYC), summing to 67 min.", "r²SCAN DFPT permittivity and Born charges with their ground state (10 atoms, 128 k-points, further k-points of its own for the field's response): 8.9 min on 4 vCPUs (Intel Xeon 6975P-C).", "phonopy, phonon spectrum and thermal properties from given force constants (10 atoms): 3 s on 4 vCPUs (AMD EPYC).", "phonopy, phonon spectrum and thermal properties from given force constants (10 atoms): 8 s on 1 vCPU (Intel Xeon).", "phonopy, phonon density of states from given force constants (10 atoms): 3 s on 1 vCPU (Intel Xeon).", "phonopy, phonon dispersion from given force constants (10 atoms): 1 s on 1 vCPU (Intel Xeon).", "Together these used 19 vCPU-hours."]}}